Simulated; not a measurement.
{"formula": "Pd3Pt12Ga", "space_group": "P4/mmm", "property": "electric field gradients and quadrupole couplings", "method": {"name": "r²SCAN", "program": "dft", "known_error": "In our tests on 74 crystals, none a known magnet or with a U, 83 quadrupole couplings lay typically 10% from the measured ones, but small ones can be far off, and in four salts with nearly degenerate d orbitals Fe's Mössbauer splittings were mostly 1.6 to 3 times too large."}, "notes": ["Spin–orbit coupling is left out, which can move the gradients at and beside Pt. In our tests it moved some heavy elements' by next to nothing, and Bi's in Bi₂Se₃ by over half.", "The gradients are those of the magnetic state, whose order, uneven filling of the orbitals or slight distortion can give a site a gradient or an asymmetry that the structure's symmetry forbids."], "caution": "Some of these results are doubtful; see the notes after them.", "values": {"sites": null}, "structure": {"cell": {"a": 3.926, "c": 15.678}, "sites": [["Pd", "1a", 0, 0, 0], ["Pd", "2g", 0, 0, 0.2508], ["Pt", "1c", 0.5, 0.5, 0], ["Pt", "1d", 0.5, 0.5, 0.5], ["Pt", "2h", 0.5, 0.5, 0.2519], ["Pt", "4i", 0, 0.5, 0.1251], ["Pt", "4i", 0, 0.5, 0.3784], ["Ga", "1b", 0, 0, 0.5]], "relaxed_in": "r²SCAN", "starting_structure": "a calculated one from the Alexandria database"}, "ground_state": {"method": "r²SCAN", "program": "dft", "energy_above_hull_meV_per_atom": 8, "magnetic_order": "antiferromagnetic", "kind_of_order_is_decided_in_this_method": false}, "notes_on_the_results": {"notes": ["The gradients are for atoms at rest. Vzz is the tensor's principal value of largest size, in 10²¹ V/m², and η its asymmetry. A site's number counts its element's sites in the structure's order. None is given as a value, since a gradient at Pt didn't settle.", "At Pt1, Vzz = +1.63 along c and η = 0. A coarser mesh of k-points changes it by 24%.", "At Pt2, Vzz = −12.6 along c and η = 0.", "The gradient at Pt3 didn't settle, since its Vzz of about +0.10 changes by 0.05 on a coarser mesh of k-points.", "The gradient at Pt4 didn't settle, since its Vzz of about +1.57 changes by 0.63 on a coarser mesh of k-points.", "At Pt5, Vzz = −6.64 at right angles to c and η = 0.37. A coarser mesh of k-points changes it by 7%.", "By Löwdin's projections, Pt1's d orbitals hold 8.94 electrons, and dxy + dx²−y² − (dxz + dyz)/2 − dz² is +0.07, with z along the axis of Vzz; Pt2's d orbitals hold 8.95 electrons, and dxy + dx²−y² − (dxz + dyz)/2 − dz² is +0.05, with z along the axis of Vzz; Pt5's d orbitals hold 8.96 electrons, and dxy + dx²−y² − (dxz + dyz)/2 − dz² is +0.06, with z along the axis of Vzz. These counts move charge from anions to cations, so they compare only between sites with like neighbours, and to about 0.03 electron. A positive imbalance makes Vzz more positive, but uneven p orbitals, which aren't counted, often outweigh it.", "Vzz at other sites: Pd1 +0.72, Pd2 −2.02, Ga −1.39. Vzz at Pd1 is unsure, since it changes much with the k-points.", "At another element's site that isn't called unsure, a coarser mesh of k-points may change the gradient by up to a quarter, or by 0.04 × 10²¹ V/m² where it is small.", "The remaining notes are on the crystal's structure and ground state.", "The magnetic order is undecided, since the lowest states are too close to rank with confidence. DFT often gives a metal weak moments that the real one lacks, so this one's may not be real.", "The moments vanish in a run with spin–orbit coupling, so the magnetic order that is given may exist only without it."]}, "run_times": {"this_property": ["r²SCAN single point with electric field gradients, 2 runs (32 atoms, spin-polarised, 800 eV cutoff): 2.8 min (128 k-points) and 5.3 min (200 k-points) on 16 vCPUs (Intel Xeon).", "r²SCAN single point (32 atoms, 576 k-points, spin-polarised): 4.1 min on 16 vCPUs (Intel Xeon).", "Together these used 3.3 vCPU-hours."]}}